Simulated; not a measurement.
{"formula": "YB6", "space_group": "Pm-3m", "property": "relaxed structure and ground state", "method": {"name": "r²SCAN+D4", "program": "dft", "in_general": "The crystal is relaxed with density functional theory in a plane-wave PAW code, using r²SCAN+D4, with spin. That is r²SCAN, a meta-GGA functional, with the D4 correction for dispersion forces. DFT starts from a learned potential's guess (PET-MAD or PET-OMat) where that lies near the starting structure, and from the starting structure too where the guess goes far. A few collinear magnetic orders are tried wherever a moment survives, and the relaxation keeps the starting symmetry unless such an order lowers it. All this is at 0 K, for perfectly ordered crystals, without zero-point energy, spin–orbit coupling or a Hubbard U. D4 adds an attraction between pairs of atoms, whose strength goes by their elements, their numbers of neighbours and their estimated charges, and a term for triples. For many elements the pairs' strength can change abruptly with the number of neighbours, which put steps of up to 40 meV per atom in the energies of their measured crystals as we scaled the cells. Such steps turned up with Be, Na, Mg, K, Ca, Cr, Mn, Fe, Co, Ni, Rb, Sr, Tc, Ru, Pd, In, Sn, Cs, Ba, Eu, Re, Os, Tl and Pb, though seldom with some of them. Smaller ones, of up to about 7 meV per atom, also turned up with some of the other elements, most often Mo and W."}, "structure": {"cell": {"a": 4.078}, "sites": [["Y", "1a", 0, 0, 0], ["B", "6f", 0.1988, 0.5, 0.5]], "relaxed_in": "r²SCAN+D4", "starting_structure": "a calculated one from the Materials Project", "before_relaxation": {"space_group": "Pm-3m", "cell": {"a": 4.09}, "sites": [["Y", "1a", 0, 0, 0], ["B", "6f", 0.1989, 0.5, 0.5]]}}, "values": {"volume_Å3_per_atom": 9.69, "density_g_per_cm3": 3.77, "formation_energy_eV_per_atom": -0.47, "band_gap_eV": 0.0, "magnetic_order": "none"}, "notes_on_the_results": {"notes": ["Relaxed YB₆: space group Pm-3m, 7 atoms in the primitive cell, 9.69 Å³ per atom, 3.77 g/cm³", "Neighbours: Y has 24 B at 3.00 Å. B has 5 B (1 at 1.62 and 4 at 1.74 Å) and 4 Y at 3.00 Å.", "Formation energy: −0.470 eV per atom, from hcp Y (space group P6_3/mmc, ferromagnetic in r²SCAN+D4, unlike the real metal; the moments lower it by about 40 meV per atom) and α-rhombohedral B (space group R-3m).", "Magnetism: no moments survive from a start with parallel spins.", "Band gap (r²SCAN+D4): none, so it is a metal. The density of states at the Fermi level, averaged over about 0.1 eV, is 0.11 per eV per atom."]}, "run_times": {"this_calculation": ["r²SCAN+D4 single point, 4 runs (7 atoms): from 1 s (500 k-points, light settings) to 3 s (500 k-points, spin-polarised, light settings) on 4 vCPUs (AMD EPYC), summing to 9 s.", "r²SCAN+D4 relaxation (7 atoms, 9×9×9 k-mesh, 5 steps): 6 s on 4 vCPUs (AMD EPYC).", "r²SCAN+D4 single point with band energies (7 atoms, 686 k-points, bands at 140 k-points): 4 s on 4 vCPUs (AMD EPYC).", "Together these used 76 vCPU-seconds."]}}